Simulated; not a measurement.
{"formula": "Rb2CrBr6", "space_group": "Fm-3m", "property": "electric field gradients and quadrupole couplings", "method": {"name": "r²SCAN+U+rVV10 (U = 1 eV on Cr)", "program": "dft", "known_error": "In our tests on 74 crystals, none a known magnet or with a U, 83 quadrupole couplings lay typically 10% from the measured ones, but small ones can be far off, and in four salts with nearly degenerate d orbitals Fe's Mössbauer splittings were mostly 1.6 to 3 times too large."}, "notes": ["The gradients are for atoms at rest. Vzz is the tensor's principal value of largest size. A coupling is the size of eQVzz/h, for the isotope's tabulated quadrupole moment Q (Stone, IAEA, INDC(NDS)-0833, 2021).", "The gradients are those of the magnetic state, whose order, uneven filling of the orbitals or slight distortion can give a site a gradient or an asymmetry that the structure's symmetry forbids. Where it makes a site's atoms differ, the largest is given. An NQR line leaves out the hyperfine field of that order, which would split it.", "The remaining notes are on the crystal's structure and ground state.", "r²SCAN+U+rVV10 can choose the wrong magnetic order, or give one to a crystal that really has none."], "caution": "Some of these results are doubtful; see the notes after them.", "structure": {"cell": {"a": 10.29}, "sites": [["Rb", "8c", 0.25, 0.25, 0.25], ["Cr", "4a", 0, 0, 0], ["Br", "24e", 0.2429, 0, 0]], "relaxed_in": "r²SCAN+U+rVV10 (U = 1 eV on Cr)", "starting_structure": "a calculated one from the Alexandria database"}, "values": {"sites": {"Rb": {"Vzz_1e21_V_per_m2": 0.0}, "Cr": {"Vzz_1e21_V_per_m2": -0.01}, "Br": {"Vzz_1e21_V_per_m2": 13.3, "asymmetry": 0.0, "Vzz_axis": "along ⟨100⟩ (towards a neighbouring Cr)", "isotope": "79Br", "quadrupole_coupling_size_MHz": 99.0, "highest_NQR_line_MHz": 49.5}}}, "ground_state": {"method": "r²SCAN+U+rVV10", "program": "dft", "energy_above_hull_meV_per_atom": 57, "magnetic_order": "antiferromagnetic", "kind_of_order_is_decided_in_this_method": false}, "notes_on_the_results": {"notes": ["Among the atoms of Br, Vzz lies along 3 different directions.", "By Löwdin's projections, Br's p orbital along the axis of Vzz holds 1.71 electrons, and the two across it 1.86 each on average. These counts move charge from anions to cations, so they compare only between sites with like neighbours, and to about 0.03 electron. In our tests an imbalance of under 0.2 electron followed the gradient poorly.", "At Cr, a coarser mesh of k-points may change the gradient by up to a quarter, or by 0.04 × 10²¹ V/m² where it is small.", "At Cr the asymmetry comes out as 0.00, and 53Cr's coupling and highest NQR line as 0.033 and 0.017 MHz. Only Vzz is given as a value, and it shows only that the gradient is near zero, since in a metal so small a one may be mostly the k-mesh's noise.", "The remaining notes are on the crystal's structure and ground state.", "The magnetic order is undecided, since the lowest states are too close to rank with confidence.", "The electrons with a U may settle in several states, and this is the lowest that a search found in this cell.", "The crystal comes out as a metal with its U, which suits insulators: a U favours moments, and an order of charges or orbitals that would open a gap can be missed."]}, "run_times": {"this_property": ["r²SCAN+U+rVV10 single point with electric field gradients, 2 runs (18 atoms, spin-polarised): 31 s (245 k-points) and 85 s (392 k-points) on 16 vCPUs (Intel Xeon).", "r²SCAN+U+rVV10 single point (18 atoms, 216 k-points, spin-polarised): 43 s on 16 vCPUs (Intel Xeon).", "Together these used 42 vCPU-minutes."]}}